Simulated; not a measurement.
{"formula": "Ba2SnF8", "space_group": "C2/m", "property": "Bader charges", "method": {"name": "r²SCAN, with Bader's analysis of the density", "program": "our DFT code", "known_error": "In our tests on over 100 crystals, our DFT code's and VASP's mean charges of an element differed by 0.01 e in the median, and by about 0.3 e at most, in perchlorates, where our DFT code's match a calculation with all the electrons."}, "notes": ["Sites are numbered by element in the order of the structure's list, and are given only where an element's atoms differ by 0.05 e or more.", "A Bader charge is not an oxidation state: in a salt it's usually smaller, and in an alloy it also counts how the atoms share the space.", "Our own script averages the atoms' charges, and gives any maximum of the density on a bond between two like atoms of a non-metal or metalloid to those atoms.", "The values leave out spin–orbit coupling.", "The remaining notes are on the crystal's structure and ground state.", "The gap of a halide in r²SCAN is typically 25 to 35% too narrow, by our tests."], "structure": {"cell": {"a": 10.735, "b": 8.048, "c": 4.952, "beta": 109.13}, "sites": [["Ba", "4i", 0.3363, 0, 0.6409], ["Sn", "2a", 0, 0, 0], ["F", "4i", 0.1121, 0, 0.7611], ["F", "4i", 0.4111, 0, 0.1928], ["F", "8j", 0.1197, 0.1707, 0.2442]], "relaxed_in": "r²SCAN", "starting_structure": "a calculated one from the Alexandria database"}, "values": {"mean_charges_e": {"Ba": 1.75, "Sn": 2.85, "F": -0.79}, "charges_of_unlike_sites_e": {"F1": -0.76, "F2": -0.85, "F3": -0.78}, "mean_basin_volumes_Å3": {"Ba": 24.6, "Sn": 9.3, "F": 16.9}}, "ground_state": {"method": "r²SCAN", "program": "our DFT code", "energy_above_hull_meV_per_atom": 35, "magnetic_order": "none"}, "notes_on_the_results": {"notes": ["The basins leave out 4% of the cell, where the density is under 0.001 electrons per bohr³."]}, "run_times": {"this_property": ["Our DFT code, r²SCAN single point with Bader charges (11 atoms, 200 k-points): 19 s on 4 vCPUs (AMD EPYC)."]}}